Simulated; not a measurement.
{"material": "V₃Si on AlGaN₂(000-1)", "family": "contacts to nitride semiconductors", "design": {"semiconductor": "AlGaN2", "face": "(000-1)", "contact": "V3Si"}, "name": "V₃Si on AlGaN₂(000-1)", "semiconductor": "AlGaN2", "semiconductor_face": "(000-1)", "contact": "V3Si", "contact_structure": "A15", "contact_space_group": "Pm-3n", "spin": "none, so any magnetic order is left out", "terminating_element": null, "segregated_element": null, "method": "Periodic cells of alternating semiconductor and contact, each with two interfaces and its own orientation of the contact, which takes the strain. The learned potential PET-MAD chose each cell's endings and arrangement. Our DFT code then relaxed all but the semiconductor's middle in r²SCAN (PAW, 480 eV). A barrier joins r²SCAN's Fermi level to the bulk's HSE06 band edges through the electrostatic potential in that middle, with spin–orbit coupling in the valence edge. It is the named face's, and the interface energy is the mean of that face's and the opposite one's. The interface energy is against the bulk semiconductor and the strained contact, whose strain energy is the learned potential's, at the chemical potentials given, which are in the middle of any range that is left free, and against the pure element for any added atoms. That with no reservoir has each cell at the potentials that favour it least, of those that the two crystals allow with the difference between the two mixed elements held as given. A relaxation has settled once its forces are under 0.12 eV/Å and the next step promises under 0.03 eV, or once they are under 0.35 eV/Å and two steps have gained under 0.03 eV.", "check_against_measurements": {"summary": "This method failed its comparison with measurements on such contacts. Against published electron barriers of 13 contacts on GaN and AlN, it was 1.16 eV off (root mean square), though studies of n-type and p-type layers differ by more than that among themselves. Within one study, the difference between two contacts was 1.00 eV off, which is worse than the 0.42 eV of predicting none. AlGaN₂, BN, most compounds and interface energies are unchecked. That comparison came before the search was made to favour stoichiometric faces, and a rerun of most of its cases was still worse than predicting none. The calculated gaps of GaN and AlN are 3.15 and 5.61 eV, against a measured 3.43 (Liu et al., MRS Proceedings) and 6.02 (Physical Review B 82, 075208, 2010). So these values are this method's, and aren't known to be a real contact's.", "properties": {}}, "notes": ["across this face the ordered alloy is a stack of pure planes, and each face is tried with only three of its four endings, so which parent compound's layer the contact meets, and a surplus of up to a plane, needn't be a preference", "on this polar face the barrier is rough, as the potential's slope in the semiconductor's middle is followed in a straight line to the face", "every interface is clean and at 0 K; the search lets the outer 3 to 4 Å of each crystal mix, which for a reactive metal can take up most or all of the contact, as that may be only 11 Å thick", "the search is short and can miss the lowest arrangement, and the barriers have no image lowering or band bending", "the k-mesh is shifted to leave out the zone's centre, so states at a band's very edge aren't sampled; a negative barrier means that the Fermi level lies in the band, and its size is rough", "VASP supplied the band edges' small steps from the k-mesh to the true extrema, and the spin–orbit shift", "the two mixed elements' chemical potentials differ as the energies of formation of AlN and GaN do, or as nearly as the contact allows", "in choosing the cells, any more or less N than a stoichiometric face has was priced at whichever end of the semiconductor's range of chemical potentials favours it least", "AlGaN₂ is an ordered crystal, which stands for the alloy with equal parts", "the search could add or remove outer atoms, so the element that meets the contact needn't be the one that usually ends this face"], "caution": "Some of these results are doubtful; see the notes after them.", "electron_barrier_eV": 1.68, "hole_barrier_eV": 2.5, "hse06_band_gap_eV": 4.18, "interface_energy_J_per_m2": 0.79, "interface_energy_with_no_reservoir_J_per_m2": 1.32, "values_are": "means over the cells", "cells_without_a_result": 0, "barrier_standard_error_eV": 0.19, "barrier_standard_error_is": "from the 0.27 eV by which such a contact's cells usually scatter", "chemical_potentials_against_the_elements_eV": {"Al": -2.6, "Ga": -0.65, "N": -0.65, "V": -0.34, "Si": -1.01}, "cells": [{"contact_face": "(111)", "contact_strains_percent": [-4.9, -4.9], "area_angstrom2": 34.3, "formula": "Al16Ga16N36Si10V31", "electron_barrier_eV": 1.63, "hole_barrier_eV": 2.56, "interface_energy_J_per_m2": 0.62, "rough_electron_barrier_at_the_opposite_face_eV": 1.49, "k_mesh": [6, 6, 1], "largest_force_eV_per_angstrom": 0.014, "relaxation_settled": true, "thickest_mixed_layer_angstrom": 0.5, "contact_atoms": 41, "contact_atoms_over_3.6_angstrom_from_the_semiconductors": 25, "structure_from_the_learned_potential": {"lattice_angstrom": [[6.291, 0.0, 0.0], [3.145, 5.448, 0.0], [-1.971, 0.853, 36.046]], "species": ["V", "V", "V", "Si", "V", "V", "V", "Si", "V", "V", "V", "N", "N", "N", "V", "N", "N", "Ga", "Ga", "N", "Ga", "N", "Ga", "N", "Al", "Al", "Al", "Al", "N", "N", "N", "N", "Ga", "Ga", "Ga", "Ga", "N", "N", "N", "N", "Al", "Al", "Al", "Al", "N", "N", "N", "N", "Ga", "Ga", "Ga", "Ga", "N", "N", "N", "N", "Al", "Al", "Al", "Al", "N", "N", "N", "N", "Ga", "Ga", "Ga", "Ga", "N", "N", "N", "N", "Al", "Al", "Al", "Al", "N", "N", "N", "N", "Si", "V", "V", "V", "Si", "V", "V", "V", "Si", "V", "V", "V", "Si", "V", "V", "V", "Si", "V", "V", "V", "Si", "V", "V", "V", "Si", "V", "V", "V", "Si"], "cartesian_positions_angstrom": [[4.298, 1.38, -13.695], [4.313, 4.172, -13.661], [6.732, 2.79, -13.651], [1.976, 0.978, -12.868], [5.95, 0.461, -12.227], [2.719, 3.258, -12.128], [6.671, 4.644, -12.085], [5.129, 2.719, -11.915], [4.588, 4.851, -10.719], [3.501, 1.41, -10.688], [7.226, 2.313, -10.666], [5.455, 1.429, -10.462], [3.157, 3.438, -9.999], [6.491, 4.015, -9.983], [8.239, 4.892, -10.139], [1.873, 0.944, -9.736], [9.437, 5.419, -7.324], [6.302, 3.691, -7.989], [1.592, 0.912, -7.846], [4.75, 2.725, -7.344], [3.151, 3.571, -7.961], [7.844, 2.744, -7.283], [4.7, 0.902, -7.919], [6.292, 5.448, -7.212], [-0.004, -0.01, -5.378], [7.858, 2.733, -5.373], [6.294, 5.444, -5.336], [4.729, 2.726, -5.391], [4.726, 0.912, -4.826], [6.288, 3.627, -4.812], [1.563, 0.909, -4.828], [3.152, 3.626, -4.836], [4.718, 0.908, -2.846], [6.291, 3.632, -2.846], [1.573, 0.908, -2.846], [3.145, 3.632, -2.846], [0.0, 0.0, -2.178], [7.864, 2.724, -2.178], [6.291, 5.448, -2.178], [4.718, 2.724, -2.178], [0.0, 0.0, -0.286], [7.864, 2.724, -0.286], [6.291, 5.448, -0.286], [4.718, 2.724, -0.286], [4.718, 0.908, 0.286], [6.291, 3.632, 0.286], [1.573, 0.908, 0.286], [3.145, 3.632, 0.286], [4.718, 0.908, 2.252], [6.291, 3.632, 2.252], [1.573, 0.908, 2.252], [3.145, 3.632, 2.252], [0.0, 0.0, 2.919], [7.864, 2.724, 2.919], [6.291, 5.448, 2.919], [4.718, 2.724, 2.919], [-0.001, 0.001, 4.805], [7.865, 2.723, 4.805], [6.292, 5.449, 4.8], [4.721, 2.726, 4.805], [4.714, 0.909, 5.394], [6.294, 3.636, 5.395], [1.575, 0.904, 5.395], [3.146, 3.632, 5.39], [3.146, 3.633, 7.337], [4.703, 0.914, 7.344], [6.302, 3.645, 7.344], [1.577, 0.894, 7.344], [4.729, 2.736, 8.014], [6.276, 0.006, 8.013], [1.576, 2.711, 8.014], [6.291, 5.45, 8.076], [6.249, 0.029, 9.872], [4.765, 2.75, 9.872], [1.572, 2.675, 9.872], [3.147, 0.003, 9.983], [3.146, 3.633, 10.382], [6.347, 3.618, 10.521], [4.706, 0.965, 10.522], [1.532, 0.87, 10.521], [3.146, 3.635, 12.151], [6.652, 3.292, 12.451], [4.835, 1.398, 12.452], [1.093, 0.768, 12.451], [3.144, 0.001, 13.551], [8.697, 5.004, 13.99], [4.7, 3.585, 13.993], [2.328, 2.307, 13.993], [6.291, 1.817, 14.622], [7.061, 4.083, 15.444], [1.574, 0.015, 15.446], [3.943, 1.352, 15.446], [3.143, 3.632, 16.076], [1.541, 1.825, 16.798], [5.512, 3.148, 16.798], [5.527, 0.478, 16.798], [3.145, 0.002, 17.52], [3.914, 2.311, 18.212], [7.904, 3.628, 18.214], [3.908, 4.96, 18.212], [6.289, 1.817, 18.92], [4.682, 0.005, 19.619], [2.373, 1.331, 19.619], [5.529, 4.117, 19.624], [3.15, 3.636, 20.33], [0.771, 0.485, 21.03], [4.747, 1.814, 21.041], [7.058, 3.166, 21.036], [3.14, -0.0, 21.753]]}, "structure_relaxed_in_r2scan": {"lattice_angstrom": [[6.291, 0.0, 0.0], [3.145, 5.448, 0.0], [-2.088, 0.824, 36.104]], "species": ["V", "V", "V", "Si", "V", "V", "V", "Si", "V", "V", "V", "N", "N", "N", "V", "N", "N", "Ga", "Ga", "N", "Ga", "N", "Ga", "N", "Al", "Al", "Al", "Al", "N", "N", "N", "N", "Ga", "Ga", "Ga", "Ga", "N", "N", "N", "N", "Al", "Al", "Al", "Al", "N", "N", "N", "N", "Ga", "Ga", "Ga", "Ga", "N", "N", "N", "N", "Al", "Al", "Al", "Al", "N", "N", "N", "N", "Ga", "Ga", "Ga", "Ga", "N", "N", "N", "N", "Al", "Al", "Al", "Al", "N", "N", "N", "N", "Si", "V", "V", "V", "Si", "V", "V", "V", "Si", "V", "V", "V", "Si", "V", "V", "V", "Si", "V", "V", "V", "Si", "V", "V", "V", "Si", "V", "V", "V", "Si"], "cartesian_positions_angstrom": [[4.423, 1.408, -13.754], [4.462, 4.198, -13.712], [6.862, 2.81, -13.698], [2.11, 1.022, -12.913], [6.064, 0.489, -12.329], [2.881, 3.313, -12.127], [6.798, 4.66, -12.098], [5.258, 2.725, -11.983], [4.75, 4.888, -10.767], [3.646, 1.402, -10.735], [7.359, 2.352, -10.714], [5.614, 1.455, -10.624], [3.302, 3.586, -9.978], [6.615, 4.008, -9.965], [8.348, 4.974, -10.136], [1.983, 1.005, -9.754], [9.429, 5.438, -7.331], [6.306, 3.687, -7.984], [1.592, 0.914, -7.862], [4.761, 2.712, -7.319], [3.182, 3.589, -7.947], [7.863, 2.751, -7.283], [4.629, 0.888, -8.008], [6.259, 5.431, -7.183], [-0.01, -0.002, -5.405], [7.86, 2.734, -5.381], [6.284, 5.442, -5.338], [4.731, 2.719, -5.402], [4.72, 0.908, -4.807], [6.29, 3.624, -4.793], [1.558, 0.915, -4.807], [3.154, 3.63, -4.824], [4.718, 0.908, -2.846], [6.291, 3.632, -2.846], [1.573, 0.908, -2.846], [3.145, 3.632, -2.846], [0.0, 0.0, -2.178], [7.864, 2.724, -2.178], [6.291, 5.448, -2.178], [4.718, 2.724, -2.178], [0.0, 0.0, -0.286], [7.864, 2.724, -0.286], [6.291, 5.448, -0.286], [4.718, 2.724, -0.286], [4.718, 0.908, 0.286], [6.291, 3.632, 0.286], [1.573, 0.908, 0.286], [3.145, 3.632, 0.286], [4.718, 0.908, 2.252], [6.291, 3.632, 2.252], [1.573, 0.908, 2.252], [3.145, 3.632, 2.252], [0.0, 0.0, 2.919], [7.864, 2.724, 2.919], [6.291, 5.448, 2.919], [4.718, 2.724, 2.919], [-0.002, 0.0, 4.814], [7.865, 2.722, 4.814], [6.291, 5.448, 4.809], [4.72, 2.726, 4.814], [4.713, 0.91, 5.387], [6.295, 3.636, 5.387], [1.574, 0.903, 5.387], [3.146, 3.632, 5.383], [3.146, 3.633, 7.343], [4.701, 0.914, 7.35], [6.304, 3.645, 7.35], [1.577, 0.891, 7.35], [4.73, 2.737, 7.994], [6.275, 0.004, 7.994], [1.578, 2.709, 7.994], [6.291, 5.449, 8.058], [6.242, 0.029, 9.877], [4.768, 2.754, 9.877], [1.574, 2.667, 9.878], [3.146, 0.001, 9.997], [3.146, 3.633, 10.366], [6.353, 3.612, 10.498], [4.707, 0.972, 10.498], [1.525, 0.866, 10.498], [3.147, 3.634, 12.136], [6.642, 3.302, 12.455], [4.832, 1.378, 12.455], [1.111, 0.77, 12.455], [3.147, 0.001, 13.564], [8.681, 4.999, 13.98], [4.707, 3.605, 13.979], [2.341, 2.295, 13.978], [6.291, 1.817, 14.644], [7.061, 4.073, 15.446], [1.572, 0.022, 15.449], [3.952, 1.352, 15.447], [3.146, 3.632, 16.073], [1.556, 1.826, 16.784], [5.504, 3.155, 16.789], [5.532, 0.469, 16.784], [3.15, -0.0, 17.526], [3.922, 2.313, 18.204], [7.913, 3.625, 18.217], [3.897, 4.956, 18.208], [6.294, 1.817, 18.914], [4.692, 0.002, 19.626], [2.373, 1.326, 19.625], [5.533, 4.121, 19.631], [3.16, 3.628, 20.331], [0.788, 0.476, 21.04], [4.745, 1.806, 21.07], [7.06, 3.18, 21.043], [3.157, -0.009, 21.725]]}}, {"contact_face": "(111)", "contact_strains_percent": [-4.9, -4.9], "area_angstrom2": 34.3, "formula": "Al16Ga17N35Si9V26", "electron_barrier_eV": 1.73, "hole_barrier_eV": 2.45, "interface_energy_J_per_m2": 0.95, "rough_electron_barrier_at_the_opposite_face_eV": 1.59, "k_mesh": [6, 6, 1], "largest_force_eV_per_angstrom": 0.096, "relaxation_settled": true, "thickest_mixed_layer_angstrom": 0.9, "contact_atoms": 35, "contact_atoms_over_3.6_angstrom_from_the_semiconductors": 19, "structure_from_the_learned_potential": {"lattice_angstrom": [[6.291, 0.0, 0.0], [3.145, 5.448, 0.0], [-0.432, 2.51, 34.393]], "species": ["V", "V", "V", "Si", "V", "V", "V", "Si", "N", "V", "Ga", "N", "V", "N", "Ga", "Ga", "N", "Ga", "N", "N", "N", "Ga", "Al", "Al", "Al", "Al", "N", "N", "N", "N", "Ga", "Ga", "Ga", "Ga", "N", "N", "N", "N", "Al", "Al", "Al", "Al", "N", "N", "N", "N", "Ga", "Ga", "Ga", "Ga", "N", "N", "N", "N", "Al", "Al", "Al", "Al", "N", "N", "N", "N", "Ga", "Ga", "Ga", "Ga", "N", "N", "N", "N", "Al", "Al", "Al", "Al", "N", "N", "N", "N", "Si", "V", "V", "V", "Si", "V", "V", "V", "Si", "V", "V", "V", "Si", "V", "V", "V", "Si", "V", "V", "V", "Si", "V", "V", "V", "Si"], "cartesian_positions_angstrom": [[1.995, 2.936, -13.397], [4.416, 1.589, -13.339], [4.305, 4.31, -13.338], [6.717, 4.734, -12.81], [2.056, 1.031, -12.09], [9.002, 5.289, -11.852], [6.062, 2.574, -11.719], [3.545, 2.927, -11.486], [0.614, 1.038, -10.825], [4.862, 4.699, -10.446], [3.99, 0.738, -10.329], [3.097, 3.832, -9.937], [1.586, 2.512, -9.98], [6.287, 3.591, -9.893], [4.703, 0.907, -7.974], [3.178, 3.693, -7.926], [1.584, 2.733, -7.374], [6.249, 3.642, -7.898], [4.697, 2.725, -7.28], [6.29, 0.038, -7.276], [6.303, 5.426, -7.219], [1.614, 0.847, -7.955], [-0.002, 0.011, -5.371], [7.868, 2.723, -5.402], [6.298, 5.442, -5.343], [4.713, 2.72, -5.372], [4.719, 0.911, -4.807], [6.296, 3.617, -4.826], [1.574, 0.916, -4.824], [3.139, 3.635, -4.835], [4.718, 0.908, -2.846], [6.291, 3.632, -2.846], [1.573, 0.908, -2.846], [3.145, 3.632, -2.846], [0.0, 0.0, -2.178], [7.864, 2.724, -2.178], [6.291, 5.448, -2.178], [4.718, 2.724, -2.178], [0.0, 0.0, -0.286], [7.864, 2.724, -0.286], [6.291, 5.448, -0.286], [4.718, 2.724, -0.286], [4.718, 0.908, 0.286], [6.291, 3.632, 0.286], [1.573, 0.908, 0.286], [3.145, 3.632, 0.286], [4.718, 0.908, 2.252], [6.291, 3.632, 2.252], [1.573, 0.908, 2.252], [3.145, 3.632, 2.252], [0.0, 0.0, 2.919], [7.864, 2.724, 2.919], [6.291, 5.448, 2.919], [4.718, 2.724, 2.919], [0.001, 0.0, 4.802], [7.865, 2.727, 4.804], [6.29, 5.448, 4.804], [4.721, 2.724, 4.804], [4.717, 0.905, 5.392], [6.291, 3.632, 5.401], [1.572, 0.91, 5.392], [3.149, 3.632, 5.392], [1.568, 0.919, 7.338], [3.156, 3.633, 7.338], [4.713, 0.9, 7.338], [6.291, 3.633, 7.353], [3.145, 5.449, 8.025], [3.131, 0.008, 8.032], [4.719, 2.71, 8.031], [1.585, 2.734, 8.031], [0.002, 0.002, 9.894], [4.709, 2.673, 9.902], [1.625, 2.744, 9.902], [3.106, 0.037, 9.902], [6.292, 3.633, 10.402], [3.198, 3.639, 10.517], [1.544, 0.952, 10.518], [4.699, 0.862, 10.518], [6.292, 3.634, 12.167], [1.08, 1.054, 12.447], [4.839, 0.408, 12.446], [3.521, 3.986, 12.447], [3.147, 1.815, 13.543], [7.848, 3.674, 13.999], [5.555, 2.26, 13.999], [5.476, 4.956, 14.0], [3.146, 5.445, 14.624], [3.919, 3.182, 15.444], [1.576, 1.797, 15.442], [3.945, 0.462, 15.444], [6.294, 3.629, 16.083], [4.687, 5.437, 16.797], [2.373, 4.113, 16.803], [5.529, 1.336, 16.8], [3.147, 1.812, 17.522], [7.074, 4.965, 18.212], [4.759, 3.636, 18.216], [7.058, 2.29, 18.222], [3.153, 5.443, 18.943], [4.707, 1.815, 19.599], [2.358, 0.467, 19.606], [2.386, 3.164, 19.601], [6.29, 3.636, 20.316]]}, "structure_relaxed_in_r2scan": {"lattice_angstrom": [[6.291, 0.0, 0.0], [3.145, 5.448, 0.0], [-0.473, 2.462, 34.43]], "species": ["V", "V", "V", "Si", "V", "V", "V", "Si", "N", "V", "Ga", "N", "V", "N", "Ga", "Ga", "N", "Ga", "N", "N", "N", "Ga", "Al", "Al", "Al", "Al", "N", "N", "N", "N", "Ga", "Ga", "Ga", "Ga", "N", "N", "N", "N", "Al", "Al", "Al", "Al", "N", "N", "N", "N", "Ga", "Ga", "Ga", "Ga", "N", "N", "N", "N", "Al", "Al", "Al", "Al", "N", "N", "N", "N", "Ga", "Ga", "Ga", "Ga", "N", "N", "N", "N", "Al", "Al", "Al", "Al", "N", "N", "N", "N", "Si", "V", "V", "V", "Si", "V", "V", "V", "Si", "V", "V", "V", "Si", "V", "V", "V", "Si", "V", "V", "V", "Si", "V", "V", "V", "Si"], "cartesian_positions_angstrom": [[2.041, 2.976, -13.446], [4.455, 1.639, -13.394], [4.339, 4.352, -13.342], [6.758, 4.757, -12.936], [2.13, 1.048, -12.108], [8.971, 5.3, -11.854], [6.14, 2.648, -11.753], [3.564, 2.945, -11.509], [0.644, 1.066, -10.887], [4.825, 4.765, -10.475], [3.931, 0.743, -10.293], [3.101, 3.825, -9.954], [1.574, 2.524, -9.985], [6.258, 3.602, -9.904], [4.706, 0.901, -7.997], [3.178, 3.683, -7.939], [1.579, 2.732, -7.356], [6.243, 3.641, -7.916], [4.696, 2.717, -7.268], [6.286, 0.025, -7.268], [6.304, 5.42, -7.212], [1.614, 0.845, -7.989], [-0.004, 0.008, -5.383], [7.864, 2.72, -5.413], [6.293, 5.44, -5.355], [4.71, 2.718, -5.378], [4.717, 0.909, -4.792], [6.293, 3.616, -4.806], [1.572, 0.914, -4.807], [3.137, 3.632, -4.816], [4.718, 0.908, -2.846], [6.291, 3.632, -2.846], [1.573, 0.908, -2.846], [3.145, 3.632, -2.846], [0.0, 0.0, -2.178], [7.864, 2.724, -2.178], [6.291, 5.448, -2.178], [4.718, 2.724, -2.178], [0.0, 0.0, -0.286], [7.864, 2.724, -0.286], [6.291, 5.448, -0.286], [4.718, 2.724, -0.286], [4.718, 0.908, 0.286], [6.291, 3.632, 0.286], [1.573, 0.908, 0.286], [3.145, 3.632, 0.286], [4.718, 0.908, 2.252], [6.291, 3.632, 2.252], [1.573, 0.908, 2.252], [3.145, 3.632, 2.252], [0.0, 0.0, 2.919], [7.864, 2.724, 2.919], [6.291, 5.448, 2.919], [4.718, 2.724, 2.919], [0.002, 0.002, 4.813], [7.866, 2.728, 4.815], [6.29, 5.449, 4.815], [4.722, 2.724, 4.815], [4.719, 0.906, 5.383], [6.293, 3.634, 5.391], [1.572, 0.912, 5.383], [3.151, 3.634, 5.383], [1.569, 0.922, 7.346], [3.162, 3.637, 7.346], [4.717, 0.9, 7.346], [6.295, 3.635, 7.362], [3.15, 5.451, 8.008], [3.133, 0.01, 8.008], [4.725, 2.71, 8.008], [1.591, 2.738, 8.008], [0.005, 0.005, 9.912], [4.716, 2.669, 9.907], [1.634, 2.752, 9.906], [3.104, 0.042, 9.906], [6.297, 3.637, 10.377], [3.212, 3.643, 10.49], [1.543, 0.963, 10.49], [4.698, 0.857, 10.49], [6.296, 3.639, 12.144], [1.116, 1.062, 12.442], [4.827, 0.437, 12.444], [3.516, 3.966, 12.442], [3.152, 1.825, 13.563], [7.862, 3.67, 13.972], [5.538, 2.27, 13.969], [5.492, 4.984, 13.971], [3.154, 5.456, 14.64], [3.928, 3.201, 15.44], [1.575, 1.802, 15.435], [3.96, 0.458, 15.436], [6.298, 3.638, 16.072], [4.704, 5.438, 16.79], [2.36, 4.093, 16.775], [5.532, 1.365, 16.787], [3.154, 1.817, 17.504], [7.095, 4.985, 18.21], [4.757, 3.651, 18.201], [7.062, 2.274, 18.206], [3.154, 5.442, 18.925], [4.724, 1.828, 19.583], [2.355, 0.446, 19.573], [2.373, 3.169, 19.592], [6.3, 3.635, 20.287]]}}], "notes_on_the_results": {"notes": ["in cell 1 the two interfaces together hold much more N than the semiconductor's formula gives, as the search could add and remove atoms; a real contact with less N to draw on could have another barrier", "the search could add or remove atoms at the chemical potentials given, as if from a reservoir, and the interface energy includes what that gained; had the two crystals been their only source, with pure elements left over or the alloy's proportions shifted, the same cells would give 1.32 J/m², or less if those elements reacted in turn"]}, "run_times": ["structure search with the learned potential PET-MAD, 2 runs (103 to 109 atoms): 689 to 690 s each on 16 vCPUs (AMD EPYC).", "r²SCAN relaxation in our DFT code, 2 runs (103 to 109 atoms): 211 to 695 s each on 16 vCPUs (AMD EPYC, Intel Xeon).", "r²SCAN single point in our DFT code (109 atoms): 1,357 s on 16 vCPUs (Intel Xeon).", "r²SCAN single point in our DFT code (103 atoms): 111 s on 16 vCPUs (AMD EPYC)."]}